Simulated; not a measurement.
{"formula": "V3Si", "space_group": "Pm-3n", "property": "surface energy and work function", "of": {"face": "(1 0 0)", "terminations": ["V2Si, with V at 1.17 Å beneath it as cut", "V, with V2Si at 1.17 Å beneath it as cut"]}, "method": {"name": "r²SCAN on a slab", "program": "dft", "known_error": "In our r²SCAN tests on four faces of Fe and Ni, work functions were 0.25 to 1.0 eV too low, and Fe's mean surface energy matched measurement; other magnets' are untested."}, "notes": ["The slab was started in the crystal's magnetic order, and no other was tried at the face.", "The surface stress is rough: in our test on one face of a metal, it went from 0.8 to 1.9 N/m with the mesh and the thickness.", "The cut breaks 41.1 V–V (2.34 to 2.86 Å) and 27.4 V–Si (2.61 Å) bonds per nm², for the two new faces together.", "The slab's two sides differ, so its energy and stress are their means, and any pair of numbers is in the order of the terminations.", "The slab is bare and stoichiometric. A learned potential (PET-OMat) chose its cut and starting positions, from which r²SCAN relaxed it, with its middle held. A reconstruction may have been missed, and no other thickness was tried."], "caution": "The crystal's structure or ground state is in some doubt; see the notes after the results.", "structure": {"cell": {"a": 4.677}, "sites": [["V", "6c", 0.25, 0, 0.5], ["Si", "2a", 0, 0, 0]], "relaxed_in": "r²SCAN", "starting_structure": "a measured one from the Crystallography Open Database", "slab": {"atoms": 24, "thickness_A": 14.0, "surface_cell": {"a": 4.68, "b": 4.68, "gamma": 90.0}}}, "values": {"mean_surface_energy_J_per_m2": 2.51, "work_function_eV": [4.48, 3.53], "mean_tensile_surface_stress_averaged_over_directions_N_per_m": 2.6, "outer_atoms_move_out_from_slab_middle_A": [{"V": -0.12, "Si": -0.05}, {"V": 0.06}]}, "measured": ["Measured on V3Si (A15 (beta-tungsten structure), Pm-3n): work function 4.4 eV ((001) face, previous measurement quoted)."], "ground_state": {"method": "r²SCAN", "program": "dft", "energy_above_hull_meV_per_atom": 0, "magnetic_order": "ferromagnetic", "kind_of_order_is_decided_in_this_method": false}, "notes_on_the_results": {"notes": ["Another cut of this face gives 2.55 J/m².", "The remaining notes are on the crystal's structure and ground state.", "The magnetic order is undecided, since the lowest states are too close to rank with confidence. DFT often gives a metal weak moments that the real one lacks, so this one's may not be real."]}, "run_times": {"this_property": ["The learned potential PET-OMat, first guess at the structure, which DFT may not use (8 atoms): 6 s on 4 vCPUs (AMD EPYC).", "The learned potential PET-OMat, screening and relaxations of candidate slabs, 3 runs (at most 96 atoms): from 41 s (1 face) to 80 s (8 faces) on 16 vCPUs (Intel Xeon), summing to 2.8 min.", "r²SCAN relaxation in a fixed cell, 4 runs (spin-polarised, cell with vacuum): from 5.4 min (24 atoms, 64 k-points, 5 steps) to 22 min (64 atoms, 24 k-points, 5 steps) on 16 vCPUs (AMD EPYC), summing to 55 min.", "r²SCAN relaxation in a fixed cell, 2 runs (spin-polarised, cell with vacuum): 29 min (48 atoms, 36 k-points, 5 steps) and 3.3 h (64 atoms, 24 k-points, 7 steps) on 32 vCPUs (AMD EPYC).", "r²SCAN single point, 9 runs (spin-polarised): from 44 s (16 atoms, 1,134 k-points) to 31 min (64 atoms, 60 k-points, cell with vacuum) on 16 vCPUs, summing to 1.8 h.", "r²SCAN single point, 3 runs (8 atoms, spin-polarised): from 83 s (2,016 k-points) to 3.2 min (1,944 k-points) on 4 vCPUs (AMD EPYC), summing to 7.5 min.", "r²SCAN relaxation in a fixed cell, with its SCF unconverged, 3 runs (spin-polarised, cell with vacuum): from 24 min (64 atoms, 24 k-points) to 47 min (48 atoms, 36 k-points, 3 steps) on 16 vCPUs (AMD EPYC), summing to 1.8 h.", "r²SCAN relaxation in a fixed cell, unfinished (64 atoms, 24 k-points, spin-polarised, cell with vacuum): 5.0 h on 32 vCPUs (AMD EPYC).", "Together these used 356 vCPU-hours.", "These runs were for 7 cuts of its faces together."]}}